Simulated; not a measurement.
{"material": "GaN with Zn on 25% of the cation sites and W on 8.33% of the cation sites, stress-free", "wanted": "its permittivity, stiffness and piezoelectric constants", "series": ["GaN with 3n Zn on cation sites and n W on cation sites, in a cell of 48 formula units, stress-free: the number n changes"], "method": "Plane-wave PAW DFT in our DFT code, at 0 K, in a neutral periodic cell of 48 formula units, Ga32Zn12W4N48, with a smooth cutoff centred at 570 eV (510 in HSE06). Structures were searched with the learned potential PET-MAD, and relaxed on the forces of r²SCAN+rVV10. The cations are in one fixed quasi-random arrangement. The cell's a and c are relaxed, and it keeps its hexagonal shape. Values in r²SCAN, PBEsol, LDA and HSE06 are each relaxed again in that functional, on its own lattice. Gaps are between the last filled and the first empty level on four k-points that include Γ, after a search for lower electronic states. Optical permittivities and Born charges are by perturbation theory, on k-points that our DFT code refines. The ions' harmonic response, the stiffness and the Berry phases are by finite differences on a shifted 2×2×2 k-mesh, and in HSE06 on those four points.", "definitions": "Permittivities are relative and at fixed strain, stiffnesses are at fixed field, and piezoelectric constants are the proper ones. All are those of one domain, with no part from moving walls, hopping defects or a change of phase. Axis 3 is c, from a cation to the anion that it bonds along c, and the tensors are averaged about it. d33f = e33/C33 and e31f = e31 − e33·C13/C33 are a clamped film's, kt² = e33²/(e33² + ε₀·ε33·C33), and the sound speed is the longitudinal one at open circuit. The effective polar frequency is that at which one vibration with all the Born charges' strength would give the ions' part of the permittivity. The shifts are means along axis 3, for a field or a strain along it, and linearity is tested only there. Coordinations are Hoppe's effective ones.", "known_errors": ["Mean errors of r²SCAN+rVV10 against measurements at room temperature, with marks that were set beforehand: undoped wurtzites' stiffness, 5% on 15 values (mark 10%); undoped wurtzites' piezoelectric constants, 17% on 6 values (mark 20%); undoped wurtzites' static permittivity, 8% on 5 values (mark 15%); d33 in wurtzite alloys other than AlScN, 57% on 4 values (mark 30%), which misses; their gain in d33, 37% on 6 changes with doping (mark 50%); wurtzites' optical permittivity, 12% on 11 values (mark 10%) and 37% on 5 changes with doping (mark 50%), which misses.", "For GaN alone, the sizes were off by these amounts: static permittivity +0 to +1% (2 values); stiffness −2 to +5% (5 values); optical permittivity +1% (1 value).", "Most alloys' measured values are films' or resonators', and laboratories differ by up to about half, so that error may not all be the method's. Strained films, GaN's piezoelectric constants and hosts other than AlN, GaN and ZnO weren't checked against measurements.", "Against denser k-meshes, in three alloys, the semilocal permittivities, stiffnesses and e33 moved by 0.2% at most, and the shears' e by under 2%.", "In 8 polar cells VASP, along our DFT code's patterns of shifts, differed on average by 12.6% in the ions' part of ε33, 1.2% in e33 and 0.3% in C33.", "In 12 nitride alloys, the standard deviation between two or three quasi-random arrangements was 0 to 8% in e33, 1 to 12% in d33f and 0 to 5% in ε33."], "doubts": ["Some of these results are doubtful; see the notes after them."], "phases": {"wurtzite": {"static_permittivity_33": {"r²SCAN+rVV10": 13.29, "r²SCAN": 13.43, "HSE06": 12.87}, "static_permittivity_11": {"r²SCAN+rVV10": 12.22, "r²SCAN": 12.32, "HSE06": 11.67}, "optical_permittivity_33": {"r²SCAN+rVV10": 6.7, "r²SCAN": 6.62, "HSE06": 5.83}, "optical_permittivity_11": {"r²SCAN+rVV10": 6.56, "r²SCAN": 6.47, "HSE06": 5.65}, "e33_C_per_m2": {"r²SCAN+rVV10": 0.75, "r²SCAN": 0.65, "HSE06": 0.62}, "e31_C_per_m2": {"r²SCAN+rVV10": -0.29, "r²SCAN": -0.24, "HSE06": -0.23}, "e15_C_per_m2": {"r²SCAN+rVV10": -0.23, "r²SCAN": -0.19, "HSE06": -0.18}, "d33_pm_per_V": {"r²SCAN+rVV10": 3.2, "r²SCAN": 2.8, "HSE06": 2.7}, "d31_pm_per_V": {"r²SCAN+rVV10": -1.5, "r²SCAN": -1.3, "HSE06": -1.2}, "d15_pm_per_V": {"r²SCAN+rVV10": -3.1, "r²SCAN": -2.5, "HSE06": -2.3}, "d33f_pm_per_V": {"r²SCAN+rVV10": 2.34, "r²SCAN": 2.08, "HSE06": 2.0}, "e31f_C_per_m2": {"r²SCAN+rVV10": -0.52, "r²SCAN": -0.44, "HSE06": -0.41}, "thickness_coupling_kt2_percent": {"r²SCAN+rVV10": 1.5, "r²SCAN": 1.1, "HSE06": 1.1}, "C33_GPa": {"r²SCAN+rVV10": 319, "r²SCAN": 314, "HSE06": 312}, "C11_GPa": {"r²SCAN+rVV10": 290, "r²SCAN": 285, "HSE06": 286}, "C12_GPa": {"r²SCAN+rVV10": 121, "r²SCAN": 116, "HSE06": 113}, "C13_GPa": {"r²SCAN+rVV10": 97, "r²SCAN": 92, "HSE06": 91}, "C44_GPa": {"r²SCAN+rVV10": 75, "r²SCAN": 75, "HSE06": 78}, "sound_speed_along_c_km_per_s": {"r²SCAN+rVV10": 7.05, "r²SCAN": 7.01, "HSE06": 6.99}, "gap_eV": {"r²SCAN+rVV10": 0.4, "r²SCAN": 0.46, "PBEsol": 0.24, "LDA": 0.14, "HSE06": 1.39}, "lattice_constants_A": {"r²SCAN+rVV10": [3.221, 5.223], "r²SCAN": [3.23, 5.236], "PBEsol": [3.223, 5.231], "LDA": [3.191, 5.183], "HSE06": [3.236, 5.234]}, "no_value": {"PBEsol": "Its gap is under 0.3 eV, so no response was calculated.", "LDA": "Its gap is under 0.3 eV, so no response was calculated."}, "what_explains_them_in_r²SCAN+rVV10": {"c_over_a": 1.621, "mean_u": 0.3758, "least_and_most_buckling_of_a_column_A": [0.53, 0.72], "volume_per_cation_site_A3": 23.46, "density_g_per_cm3": 6.523, "by_element": {"Ga": {"coordination": 3.8, "bond_A": 1.94, "bader_charge_e": 1.66, "born_charge_11_33_e": [2.75, 2.87], "shift_against_N_pm_per_MV_per_cm": 0.31, "shift_against_N_pm_per_percent_of_strain": 0.78}, "W": {"coordination": 3.9, "bond_A": 1.873, "bader_charge_e": 2.46, "born_charge_11_33_e": [3.43, 4.07], "shift_against_N_pm_per_MV_per_cm": 0.08, "shift_against_N_pm_per_percent_of_strain": 0.99}, "Zn": {"coordination": 3.7, "bond_A": 2.008, "bader_charge_e": 1.12, "born_charge_11_33_e": [1.96, 2.09], "shift_against_N_pm_per_MV_per_cm": 0.35, "shift_against_N_pm_per_percent_of_strain": 1.26}, "N": {"coordination": 3.8, "bond_A": 1.951, "bader_charge_e": -1.59, "born_charge_11_33_e": [-2.61, -2.78]}}, "largest_shear_stress_that_the_held_shape_leaves_GPa": 0.2, "effective_polar_frequency_11_33_per_cm": [475, 468], "ions'_part_of_the_permittivity_33": {"linear": 6.59, "between fields of ±1 MV/cm": 6.59}, "with_the_ions_clamped": {"e33_C_per_m2": -0.95, "C33_GPa": 433}, "ions'_part_of_e33_C_per_m2": {"linear": 1.7, "between strains of ±0.5%": 1.7}}}}, "changes": {"from": "GaN, stress-free", "the wurtzite phase's static permittivity along c": {"r²SCAN+rVV10": 2.75, "r²SCAN": 2.8, "HSE06": 2.59, "methods_agree_on_the_sign": "yes"}, "the wurtzite phase's e33, in C/m²": {"r²SCAN+rVV10": -0.04, "r²SCAN": -0.08, "HSE06": -0.15, "methods_agree_on_the_sign": "yes"}, "the wurtzite phase's d33 with its plane clamped, in pm/V": {"r²SCAN+rVV10": 0.38, "r²SCAN": 0.26, "HSE06": 0.08, "methods_agree_on_the_sign": "yes"}, "the wurtzite phase's thickness coupling kt², in %": {"r²SCAN+rVV10": -0.1, "r²SCAN": -0.3, "HSE06": -0.5, "methods_agree_on_the_sign": "too close to tell"}, "the wurtzite phase's C33, in GPa": {"r²SCAN+rVV10": -85, "r²SCAN": -85, "HSE06": -89, "methods_agree_on_the_sign": "yes"}}, "r²SCAN+rVV10_structure_of_the_wurtzite_phase": {"cell_A": [[9.663, 0.0, 0.0], [0.0, 11.157, 0.0], [0.0, 0.0, 10.445]], "fractional_positions": {"Ga": "0.0071 0.0007 0.0035; 0.1596 0.2522 0.9966; 0.9918 0.1616 0.2521; 0.0012 0.9977 0.4981; 0.1647 0.2449 0.4929; 0.9926 0.1615 0.7526; 0.1602 0.4220 0.7564; 0.0021 0.6788 0.2551; 0.1660 0.9142 0.2542; 0.9933 0.5052 0.4997; 0.0027 0.6706 0.7539; 0.1544 0.9082 0.7545; 0.3381 0.1612 0.2539; 0.5075 0.4164 0.2501; 0.5039 0.2501 0.4811; 0.3236 0.5080 0.9977; 0.4997 0.7368 0.0068; 0.4925 0.9101 0.2538; 0.5000 0.7480 0.4986; 0.5059 0.9124 0.7443; 0.8365 0.2549 0.0044; 0.6687 0.1714 0.2499; 0.6677 0.9963 0.4947; 0.8335 0.2524 0.4981; 0.6793 0.1601 0.7466; 0.8387 0.4165 0.7531; 0.6757 0.5067 0.0033; 0.8420 0.9095 0.2522; 0.6694 0.5040 0.4892; 0.8335 0.7475 0.4970; 0.6670 0.6766 0.7526; 0.8349 0.9129 0.7418", "W": "0.1658 0.4150 0.2498; 0.3314 0.1657 0.7450; 0.5020 0.4157 0.7491; 0.6671 0.9993 0.9985", "Zn": "0.9963 0.5054 0.9951; 0.1615 0.7488 0.0033; 0.1684 0.7513 0.4988; 0.3261 0.9866 0.0082; 0.4995 0.2506 0.0071; 0.3326 0.9939 0.4886; 0.3325 0.6823 0.2575; 0.3427 0.5081 0.4927; 0.3303 0.6834 0.7550; 0.8265 0.4179 0.2533; 0.8371 0.7377 0.0071; 0.6658 0.6690 0.2526", "N": "0.9995 0.0021 0.1876; 0.1639 0.2499 0.1879; 0.9974 0.1680 0.4391; 0.1605 0.4129 0.4307; 0.9967 0.0018 0.6875; 0.1664 0.2450 0.6878; 0.9977 0.1686 0.9384; 0.1707 0.4122 0.9378; 0.0156 0.4983 0.1951; 0.1617 0.7548 0.1926; 0.9938 0.6629 0.4383; 0.1597 0.9234 0.4366; 0.0011 0.4978 0.6868; 0.1604 0.7529 0.6894; 0.9984 0.6658 0.9320; 0.1604 0.9227 0.9335; 0.3334 0.0019 0.1947; 0.4990 0.2478 0.1940; 0.3341 0.1738 0.4415; 0.5091 0.4136 0.4374; 0.3356 0.0068 0.7001; 0.5039 0.2458 0.6918; 0.3263 0.1712 0.9193; 0.4972 0.4193 0.9254; 0.3283 0.4835 0.1863; 0.5018 0.7568 0.1841; 0.3391 0.6702 0.4435; 0.5077 0.9154 0.4371; 0.3402 0.4800 0.6934; 0.5054 0.7544 0.6869; 0.3375 0.6646 0.9422; 0.5130 0.9187 0.9348; 0.6691 0.0015 0.1791; 0.8336 0.2452 0.1870; 0.6700 0.1642 0.4376; 0.8332 0.4156 0.4472; 0.6679 0.0005 0.6853; 0.8341 0.2507 0.6885; 0.6683 0.1601 0.9357; 0.8250 0.4113 0.9355; 0.6607 0.4975 0.1822; 0.8373 0.7521 0.1934; 0.6675 0.6668 0.4477; 0.8341 0.9177 0.4385; 0.6610 0.4983 0.6914; 0.8337 0.7500 0.6870; 0.6625 0.6643 0.9341; 0.8273 0.9313 0.9345"}}, "notes_on_the_results": {"doubts": ["In r²SCAN+rVV10 and r²SCAN the wurtzite phase's gap is under 0.6 eV, where a functional's error in the gap can weigh heavily on the responses."]}, "run_times": ["one phase's search with PET-MAD, and its r²SCAN+rVV10 relaxations in our DFT code, 2 runs (96 atoms): 155 to 254 s each on 8 vCPUs (Intel Xeon).", "r²SCAN+rVV10 relaxations and responses to fields and strains, for 1 phase, in our DFT code (96 atoms): 7,519 s on 16 vCPUs (Intel Xeon).", "the phases relaxed again in r²SCAN, in our DFT code, with steps from PET-MAD (96 atoms): 72 s on 8 vCPUs (Intel Xeon).", "r²SCAN relaxations and responses to fields and strains, for 1 phase, in our DFT code (96 atoms): 3,242 s on 16 vCPUs (AMD EPYC).", "the phases relaxed again in PBEsol, in our DFT code, with steps from PET-MAD (96 atoms): 101 s on 8 vCPUs (Intel Xeon).", "PBEsol relaxations and responses to fields and strains, for 1 phase, in our DFT code (96 atoms): 31 s on 16 vCPUs (AMD EPYC).", "the phases relaxed again in LDA, in our DFT code, with steps from PET-MAD (96 atoms): 65 s on 8 vCPUs (Intel Xeon).", "LDA relaxations and responses to fields and strains, for 1 phase, in our DFT code (96 atoms): 55 s on 16 vCPUs (AMD EPYC).", "HSE06 relaxations and responses to fields and strains, for 1 phase, in our DFT code (96 atoms): 8,943 s on 16 vCPUs (AMD EPYC)."]}